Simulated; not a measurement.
{"formula": "Rb2Cu2TiS4", "space_group": "P4_2/mcm", "property": "point defect", "of": {"defect": "Er on Cu's site"}, "method": {"name": "DD-RSH-CAM supercell at one k-point, with the atoms held where r²SCAN left them after a search in PBEsol, and corrected for its size, with the 4f electrons of Er held in the core, as many as Er³⁺ has", "program": "Our DFT code for the hybrid's energies, with VASP 6.6.1 for the search and the defect's orbitals, our DFT code for the band gap and the permittivities, and pydefect 0.10.1 for the correction", "known_error": "This sort of defect wasn't checked systematically, but donors' levels deeper than 0.1 eV were 0.4 eV from measured ones on average, and anion vacancies' 0.2 eV; any level at which the 4f shell of Er gains or loses an electron is missing, and so is any charge that needs one. Those checks against measurement, and any on this hybrid's levels in the notes, took its energies from VASP, and weren't repeated with our DFT code's, which are used here."}, "notes": ["Charges from +2 to −2 were calculated, in a supercell of 72 atoms whose images lie 11.2 Å apart. There, at one mean-value k-point, away from Γ, VASP relaxed 22 defect structures with PBEsol, and then, with r²SCAN, the best at each charge that the defect held. A relaxation stops, often at its first step in the second functional, once it is predicted to gain under 4 meV more in the first or 8 meV in the second, and that gain is counted. One that runs out of steps may have up to 50 meV left. The size correction (after Kumagai and Oba) uses a static permittivity of 7.1 to 8.1 by axis.", "The 4f electrons of Er are held in the core, so any band edge, level or trapping that they would bring is left out.", "The remaining notes are on the crystal's structure and ground state.", "r²SCAN puts Cu's and Ag's filled d levels too high, so such a compound's gap is typically 0.6 to 1.1 eV too narrow, and can close."], "caution": "Some of these results are doubtful; see the notes after them.", "structure": {"cell": {"a": 5.591, "c": 13.294}, "sites": [["Rb", "4i", 0.2611, 0.2611, 0], ["Cu", "4e", 0, 0.5, 0.25], ["Ti", "2b", 0, 0, 0.25], ["S", "8o", 0.2387, 0.2387, 0.3454]], "relaxed_in": "r²SCAN", "starting_structure": "a measured one from the Crystallography Open Database"}, "values": {"host_band_gap_eV": 3.59, "stable_charges": [2, 0], "transition_levels": [{"charges": "+2/0", "above_valence_band_eV": 1.56, "below_conduction_band_eV": 2.03}]}, "ground_state": {"method": "r²SCAN", "program": "our DFT code", "energy_above_hull_meV_per_atom": 0, "magnetic_order": "none"}, "notes_on_the_results": {"notes": ["VASP then ran DD-RSH-CAM on three of the defect's structures and on the perfect cell, with the atoms held. Those are the states that were stable in r²SCAN or might become so, and the hybrid hasn't tested any other charge. The valence-band top is the perfect cell's highest level, moved by r²SCAN's step from its k-point to the true top, and the gap of 3.6 eV is DD-RSH-CAM's by our DFT code. DD-RSH-CAM's share of exact exchange falls from 100% at short range to 20% at long range, which is the inverse of the crystal's electronic permittivity, and is half way between at 0.4 Å. Where a band edge is made of d levels whose shell isn't full, DD-RSH-CAM's gap can be far too wide: by 1 to 3 eV in the monoxides from MnO to NiO (Liu et al., 2020, J. Phys.: Condens. Matter 32, 015502). In our tests it is 0.7 eV too wide in TiO₂, whose shell is empty, and in LiCoO₂, whose cobalt has no moment, it is 6.5 eV where HSE06 gives 4.2. In our tests DD-RSH-CAM gives Cu₂O its measured gap, but makes those of CuCl, CuBr and CuI 0.5 to 0.8 eV too wide. Our DFT code then ran each of VASP's DD-RSH-CAM supercells again, with its own PAW files, starting from VASP's spins, and sought no other spin. The hybrid's energies and forces, the potentials for its size corrections and the perfect cell's levels are all our DFT code's. VASP's runs give only the shapes and heights of the defect's orbitals, which decide whether a state counts, and the atoms' shares of the spin.", "As the Fermi level rises through the gap, the defect's charge goes from +2 to 0. (+2/0) lies 1.56 eV above the valence-band top and 2.03 eV below the conduction-band bottom. It takes more than one electron at once (negative U), and there the charge +1 lies 0.35 eV higher. No negative state was found to be stable in the gap.", "Counting from the valence-band top, the study from r²SCAN's energies, in HSE06's gap of 2.6 eV, has (+2/0) at 1.49 eV. That puts (+2/0) 1.15 eV below HSE06's conduction-band bottom.", "At a charge of +2, it has 4 S at 2.51 to 2.56 Å and 2 Cu at 3.05 Å, where Cu had 4 S at 2.35 Å and 2 Ti at 2.80 Å (of which 2 Ti are now 3.80 Å away and 2 S are now 4.30 Å away), and lies 2.5 Å off the site. At a charge of 0, with two unpaired electrons and 80% of the atoms' spin on two Ti, it has 4 S at 2.55 Å and 2 Ti at 2.96 Å, where Cu had 4 S at 2.35 Å and 2 Ti at 2.80 Å.", "At a charge of +1, DD-RSH-CAM leaves a force of 1.6 eV/Å, net of any in the perfect cell, on an atom of a localised state that misses being stable by 0.35 eV, so that state might gain up to some tenths of an eV by relaxing.", "Each charge's spin was chosen at a k-point that splits degenerate levels, and in PBEsol unless another came close there, so a higher one may be the true one. At a charge of +2 it has moved so far that it is really an interstitial beside a vacancy. Only the nearest neighbours are listed, so longer bonds may be left out."]}, "run_times": {"this_property": ["Our DFT code, r²SCAN DFPT permittivity and Born charges with their ground state (18 atoms, 32 k-points, further k-points of its own for the field's response): 22 s on 16 vCPUs (AMD EPYC).", "Our DFT code, RPA@r²SCAN dielectric matrix at one q-point with its ground state (18 atoms, 2 k-points, 1,734 empty bands, 150 eV screening cutoff): 63 s on 16 vCPUs (AMD EPYC).", "Our DFT code, DD-RSH-CAM single point (18 atoms, 32 k-points): 67 s on 16 vCPUs (AMD EPYC).", "Our DFT code, DD-RSH-CAM's screened stand-in single point with band energies (18 atoms, 32 k-points, bands at 1 k-point): 68 s on 16 vCPUs (AMD EPYC).", "Our DFT code, r²SCAN single point (18 atoms, 32 k-points): 9 s on 4 vCPUs (AMD EPYC).", "Our DFT code, HSE06 single point with band energies (18 atoms, 32 k-points, bands at 1 k-point): 68 s on 16 vCPUs (Intel Xeon).", "Our DFT code, r²SCAN single point with band energies (18 atoms, 64 k-points, bands at 4 k-points): 28 s on 4 vCPUs (Intel Xeon).", "Our DFT code, r²SCAN DFPT Γ-point phonons, permittivity and Born charges with their ground state (18 atoms, 32 k-points, further k-points of its own for the field's response): 53 s on 16 vCPUs (Intel Xeon).", "pydefect, finite-size charge corrections, 22 runs: 2 to 4 s each on 4 vCPUs (AMD EPYC), summing to 56 s.", "Our DFT code, DD-RSH-CAM single point of a supercell, 4 runs (72 atoms, 1 k-point): from 13 min to 35 min (spin-polarised) on 4 vCPUs (Intel Xeon), summing to 94 min.", "Its runs, timed or not, include those on the perfect crystal, and the semilocal search for the defect's structures."]}}